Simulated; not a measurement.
{"formula": "Li2EuGeS4", "space_group": "I-42m", "property": "the band gap in LAK, TASK, mTASK or HLE17, semilocal stand-ins for a hybrid", "method": {"name": "a meta-GGA made for gaps, starting from the crystal as relaxed in r²SCAN", "program": "VASP 6.6.1", "settings": {"functional": "HLE17"}, "run_in": "HLE17", "in_general": "Each meta-GGA is self-consistent on the ground state's structure and magnetic order, without spin–orbit coupling. In our tests against measured gaps, mean errors for s–p semiconductors and wide-gap insulators were: TASK +0.1 and −0.5 eV, mTASK +0.4 and +0.5, LAK −0.2 and −2.4, HLE17 −0.3 and −1.7, and r²SCAN −0.6 and −2.5. All were low for oxides with empty d shells, and TASK averaged −0.7 in oxides and fluorides. VASP gives the levels, and our own scripts find the band edges. Any check in GPAW calls Libxc through a wrapper of our own for LAK and HLE17, and makes some of its PAW files afresh.", "caveats": ["In an insulator, potentials of this kind put the f levels of Eu too near the Fermi level. So a real gap that involves them usually comes out too small, and is often missing where the shell holds electrons.", "HLE17's authors scaled its exchange and correlation empirically, partly to match semiconductors' measured band gaps, and this crystal may have been among those used."]}, "notes": ["In an insulator, potentials of this kind put the f levels of Eu too near the Fermi level. So a real gap that involves them usually comes out too small, and is often missing where the shell holds electrons."], "values": {"band_gap_in_HLE17_in_eV": 2.58, "excess_of_the_least_direct_gap_over_the_band_gap_in_HLE17_in_eV": 0.05}, "structure": {"cell": {"a": 6.539, "c": 7.691}, "sites": [["Li", "4d", 0, 0.5, 0.25], ["Eu", "2a", 0, 0, 0], ["Ge", "2b", 0, 0, 0.5], ["S", "8i", 0.1973, 0.1973, 0.336]], "relaxed_in": "r²SCAN", "starting_structure": "a measured one from the Crystallography Open Database"}, "notes_on_the_results": {"notes": ["Band gap in HLE17, by VASP, on the structure and in the magnetic order that r²SCAN gave: 2.58 eV, indirect. The least direct gap is 2.63 eV. That is in the zone of the magnetic cell, which is twice as large as the crystal's primitive cell and folds its bands.", "Band gap in r²SCAN itself, by our DFT code in the ground state: 0.36 eV, indirect.", "Moments within atomic spheres in HLE17: Eu 6.98 μB (r²SCAN has 6.87)."]}, "run_times": {"this_calculation": ["VASP, HLE17 ground state and band-edge search, including its r²SCAN start (16 atoms, 64 k-points, spin-polarised): 17 min on 16 vCPUs (Intel Xeon)."]}}